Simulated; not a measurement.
{"formula": "TiSn3O8", "space_group": "Immm", "property": "large polarons", "method": {"name": "r²SCAN, by Fröhlich's model and Feynman's solution of it, from the band masses, the Born charges and the vibrations at Γ", "program": "dft", "known_error": "In our tests on six simple semiconductors and halides, the electrons' coupling lay within 20% of the value that follows from measurements in five (listed by Devreese, arXiv:cond-mat/0004497) and was half of it in CuCl (whose measured phonon we took from memory), and holes, edges of d or f bands and compounds of Pb, Bi or Po weren't tested."}, "notes": ["Spin–orbit coupling is left out. Where an edge is made of the levels of Sn, other than s levels, it can change that carrier's mass severalfold, and the other values change with the mass.", "Masses are in electron masses, at the polar phonons' energy from each band edge, and α is the Fröhlich coupling. The model leaves out short-range forces, which can trap a carrier whatever its α.", "Here k is in the reciprocal vectors of the cell that is given.", "The remaining notes are on the crystal's structure and ground state.", "The gap in r²SCAN is typically 20 to 30% too narrow, by our tests."], "caution": "Some of these results are doubtful; see the notes after them.", "structure": {"cell": {"a": 6.291, "b": 6.669, "c": 6.681}, "sites": [["Ti", "2a", 0, 0, 0], ["Sn", "2b", 0, 0.5, 0.5], ["Sn", "4f", 0.2492, 0.5, 0], ["O", "4g", 0, 0.2997, 0], ["O", "4h", 0, 0.1964, 0.5], ["O", "8m", 0.2392, 0, 0.1906]], "relaxed_in": "r²SCAN", "starting_structure": "an ordered model of a disordered alloy, made by putting other elements into a structure from the Materials Project or the Crystallography Open Database and relaxing it with the learned potential PET-OMat"}, "values": {"electron_frohlich_coupling": 2.66, "electron_polaron_binding_meV": 211, "electron_polaron_mass_m_e": 2.6, "hole_frohlich_coupling": 2.82, "hole_polaron_binding_meV": 226, "hole_polaron_mass_m_e": 3.1, "mean_longitudinal_polar_phonon_meV": 77}, "ground_state": {"method": "r²SCAN", "program": "dft", "energy_above_hull_meV_per_atom": 28, "magnetic_order": "none"}, "notes_on_the_results": {"notes": ["ε∞ is 4.66 and ε₀ is 20.0, and 1/ε∞ − 1/ε₀, as a mean over directions, is 0.165. The longitudinal polar modes that screen most lie between 46 and 95 meV.", "Electrons, at the zone-boundary point k = (0, 0, 1): the conductivity mass is 1.4, and α uses ⟨√m⟩² = 1.4. Summed over the polar modes, α is 2.66, and with a mean phonon of 77 meV the length √(ħ/2mω) is 5.9 Å. That is only a few atomic spacings, so the model's values are rough, and the carrier may well trap itself and hop. The polaron is bound by 211 meV, and its mass is 2.6. Another valley at Γ, 0.08 eV further from the gap, is left out.", "Holes, at Γ: the conductivity mass is 1.7, and α uses ⟨√m⟩² = 1.6. Summed over the polar modes, α is 2.82, and with a mean phonon of 77 meV the length √(ħ/2mω) is 5.5 Å. The polaron is bound by 226 meV, and its mass is 3.1. So heavy a carrier, with so short a length, may really be a small polaron, which this model doesn't describe.", "Each band within 0.12 eV of an edge is calculated out to 0.4 Å⁻¹ from it, and interpolated smoothly between the calculated directions. The conductivity mass is from the carriers' mean squared speed in those bands, by Boltzmann's weights. Their kT is set to two fifths of the phonons' energy, so that a parabolic band's current would be carried at that energy.", "For the coupling and the range of masses, a band is taken as a parabola in each direction, which understates α and the polaron's mass where it flattens further out. Where it doesn't reach the phonons' energy, the parabola is fitted where it comes nearest to that, and is rough. In the coupling, a split-off band counts by its Boltzmann factor at 300 K, or is left out if it's over 0.04 eV away and flat in some direction. A polaron's mass is the conductivity mass times the factor that Feynman's whole solution gives for the ellipsoid that best fits its band."]}, "run_times": {"this_property": ["r²SCAN DFPT Γ-point phonons, permittivity and Born charges with their ground state (12 atoms, 108 k-points, 108-point k-mesh for the density and further k-points of its own for the field's response): 29 s on 16 vCPUs (Intel Xeon).", "r²SCAN single point with band energies, 5 runs (12 atoms, 4×4×4 k-mesh): from 6 s (bands at 19 k-points) to 10 s (bands at 56 k-points) on 4 vCPUs (AMD EPYC), summing to 40 s.", "Together these used 10 vCPU-minutes."]}}